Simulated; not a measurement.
{"formula": "CaCu2As2", "space_group": "I4/mmm", "property": "plasma frequency and Fermi velocity", "method": {"name": "r²SCAN", "program": "The DFT code and BoltzTraP2 26.3.1", "known_error": "In our tests on 28 metals, its plasma frequencies missed the measured ones by 13% in the median and were mostly too high, most of all in the magnets Fe and FeSn, at 1.7 and 2.6 times the measured."}, "notes": ["BoltzTraP2 interpolated the bands from 210 irreducible k-points. The sums over the Fermi surface are at 300 K, without spin–orbit coupling. The plasma frequency is Drude's, unscreened. All electrons are taken to have one mean free path λ, which isn't calculated. Correlations that make electrons heavier are left out."], "caution": "The crystal's structure or ground state is in some doubt; see the notes after the results.", "structure": {"cell": {"a": 4.08, "c": 10.71}, "sites": [["Ca", "2a", 0, 0, 0], ["Cu", "4d", 0, 0.5, 0.25], ["As", "4e", 0, 0, 0.3761]], "relaxed_in": "r²SCAN", "starting_structure": "a calculated one from the Materials Project"}, "values": {"plasma_frequency_eV": 3.95, "rms_fermi_velocity_1e5_m_per_s": 5.55, "resistivity_times_mean_free_path_1e-16_ohm_m2": 18.8, "lowest_plasma_frequency_eV": 3.8, "highest_plasma_frequency_eV": 4.03, "resistivity_times_mean_free_path_along_best_axis_1e-16_ohm_m2": 18.6, "resistivity_times_mean_free_path_along_worst_axis_1e-16_ohm_m2": 19.2}, "ground_state": {"method": "r²SCAN", "program": "dft", "energy_above_hull_meV_per_atom": 28, "magnetic_order": "none"}, "notes_on_the_results": {"notes": ["The plasma frequency is 4.03 eV in the ab plane and 3.80 along c, with a root mean square of 3.95. On their own k-mesh, these sums have 0.35 states per eV and atom at the Fermi level.", "The resistivity times λ is 18.6 × 10⁻¹⁶ Ω m² in the ab plane and 19.2 along c, with a harmonic mean of 18.8.", "The remaining notes are on the crystal's structure and ground state.", "Another structure of this formula, one from Alexandria in space group P4/nmm, lies 18 meV per atom below the crystal."]}, "run_times": {"this_property": ["r²SCAN single point with band energies, 3 runs (5 atoms, 512 k-points): from 9 s (bands at 89 k-points) to 21 s (bands at 320 k-points) on 4 vCPUs (Intel Xeon), summing to 45 s.", "BoltzTraP2, band interpolation and Boltzmann transport, 2 runs (5 atoms, 3 bands): 8 s (89 irreducible k-points) and 9 s (210 irreducible k-points) on 4 vCPUs (AMD EPYC).", "Together these used 4.1 vCPU-minutes."]}}